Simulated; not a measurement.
{"formula": "FeS", "space_group": "P4/nmm", "property": "orbital make-up of the electronic states", "method": {"name": "r²SCAN+rVV10, with Löwdin's projections of the states", "program": "our DFT code", "known_error": "In our tests on 61 crystals, our DFT code and VASP agreed within 0.05 eV on a centre and 1 point on a share nine times in ten, but another choice of orbitals often changes a share by 10 to 60% of itself, and typically moves a centre by 0.1 eV, or by 0.3 for an early metal's d and 0.7 for a metal's p."}, "notes": ["Our DFT code projects the states on free atoms' orbitals, made orthogonal by Löwdin's method, and our own script averages over energy, so counts and shares are approximate.", "A shell's centre is the mean energy of the middle 80% of its filled states, over all its element's atoms, and its marks are the means around their 10% and 90% points. Its count includes its share of the bonds, so a formally empty shell has one too.", "Energies are from the valence-band top, and states are counted down to −12 eV, or −17 for S 3p. A shell may have gaps between its marks, so its centre is a mean and needn't be a level. Weight in a distant band can pull a mark far out, and the centre too.", "The shares of the highest filled and the lowest empty state are means over any states that are degenerate with them. Those within 0.3 eV can differ, since a flatter band nearby can outweigh that state.", "The rest of the states lies in shells that aren't named, such as most elements' outer s, or in no orbital, as between the atoms. Most metals' empty p shells aren't projected on, so their neighbours' counts and shares take in part of that weight.", "The remaining notes are on the crystal's structure and ground state.", "In square sheets of Fe in tetrahedra, r²SCAN gives moments that are too large, and often a gap. Real crystals with such sheets are mostly metals, with smaller moments or, as in FeSe and LiFeAs, no magnetic order.", "r²SCAN+rVV10 can choose the wrong magnetic order, or give one to a crystal that really has none."], "caution": "The crystal's structure or ground state is in some doubt; see the notes after the results.", "values": {"filled_shells": {"Fe 3d": {"electrons_per_atom": 6.5, "centre_eV": -3.08, "lower_mark_eV": -5.4, "upper_mark_eV": -0.7}, "S 3p": {"electrons_per_atom": 4.7, "centre_eV": -4.3, "lower_mark_eV": -6.1, "upper_mark_eV": -1.5}}, "shares_within_0.3_eV_of_the_valence_band_top_percent": {"Fe 3d": 84, "S 3p": 6, "the rest": 10}, "shares_within_0.3_eV_of_the_conduction_band_bottom_percent": {"Fe 3d": 84, "S 3p": 8, "the rest": 8}, "shares_of_the_highest_filled_state_percent": {"Fe 3d": 84, "S 3p": 9, "the rest": 7}, "shares_of_the_lowest_empty_state_percent": {"Fe 3d": 78, "S 3p": 13, "the rest": 9}}, "structure": {"origin_choice": 2, "cell": {"a": 3.824, "c": 5.024}, "sites": [["Fe", "2a", 0.75, 0.25, 0], ["S", "2c", 0.25, 0.25, 0.2506]], "relaxed_in": "r²SCAN+rVV10", "starting_structure": "a measured one from the Crystallography Open Database"}, "ground_state": {"method": "r²SCAN+rVV10", "program": "our DFT code", "energy_above_hull_meV_per_atom": 0, "magnetic_order": "antiferromagnetic"}, "notes_on_the_results": {"notes": ["The remaining notes are on the crystal's structure and ground state.", "Its volume ends 8% larger than in the measured structure from which it began, which is beyond the usual error.", "Only estimates put some other structures of this formula higher, so one may still be lower. They rest partly on stored DFT results in our DFT code's r²SCAN, shifted by a fit to the scale of our DFT code's r²SCAN+rVV10, and partly on a structure that a learned potential relaxed, and DFT didn't.", "In its magnetic order, a distortion strains the crystal by up to 2.0%, which is averaged out in the structure that is given."]}, "run_times": {"this_property": ["Our DFT code, r²SCAN+rVV10 single point with density of states (8 atoms, 6×6×6 k-mesh, 12×12×12 k-mesh for the density of states, spin-polarised): 40 s on 16 vCPUs (Intel Xeon)."]}}